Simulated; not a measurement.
{"material": "amorphous Si₅₀La₃₃B₁₇ oxide", "nominal_atomic_percent": {"B": 6.18, "La": 12.0, "O": 63.64, "Si": 18.18}, "how_its_cells_were_made": "The learned potential PET-MAD-S 1.6 cooled 6 melts of about 99 atoms (starting temperature 4200 to 4500 K) at 120 K/ps, with its pressure corrected to DFT's, to 45% of their starting temperature, and then to 300 K in a few ps. VASP, in r²SCAN+rVV10 without spin, then relaxed each glass's atoms and volume at 0 K. Springs kept the hot anions from pairing. So fast a quench leaves more disorder than a real glass has, and the composition may really crystallise or unmix.", "cell": "Number 6 of 6. One cell's values scatter about the glass's.", "atoms_in_the_cell": {"B": 7, "La": 11, "O": 63, "Si": 18}, "structure": {"method": "A learned potential's quench, last relaxed in r²SCAN+rVV10 by our DFT code.", "cubic_cell_side_angstrom": 11.038, "positions_angstrom": {"B": [[1.07, 6.47, 10.35], [1.49, 1.33, 6.68], [3.23, 4.89, 2.43], [7.4, 3.46, 1.06], [2.33, 7.56, 1.08], [5.3, 5.41, 3.62], [10.92, 4.49, 9.33]], "La": [[3.22, 5.15, 8.85], [1.92, 9.37, 9.64], [9.97, 1.0, 9.34], [0.77, 3.13, 0.86], [6.03, 0.73, 8.53], [4.13, 8.54, 3.36], [5.67, 7.85, 10.43], [0.05, 8.12, 3.57], [4.42, 2.05, 0.59], [9.03, 0.59, 5.56], [8.78, 4.83, 4.14]], "O": [[7.7, 6.87, 8.59], [9.58, 0.62, 3.02], [4.42, 5.67, 2.62], [3.87, 0.74, 9.38], [6.02, 6.16, 6.63], [9.53, 3.7, 6.54], [11.02, 5.97, 4.28], [3.61, 10.6, 2.88], [9.51, 10.47, 7.55], [1.09, 7.2, 0.5], [10.05, 9.42, 1.55], [4.96, 4.66, 4.68], [5.47, 5.51, 9.85], [7.55, 4.32, 0.0], [6.54, 6.04, 3.62], [6.25, 7.82, 1.7], [3.04, 4.21, 1.31], [5.61, 10.72, 0.05], [10.65, 0.95, 0.71], [9.86, 5.4, 9.03], [7.49, 4.24, 8.47], [6.88, 10.75, 5.77], [1.0, 3.94, 5.5], [2.61, 2.93, 9.91], [6.76, 8.69, 4.01], [3.24, 9.82, 7.26], [2.22, 7.73, 2.43], [2.15, 8.83, 4.93], [1.57, 0.27, 5.84], [9.36, 7.46, 10.58], [5.05, 8.72, 5.88], [1.27, 0.64, 9.17], [3.46, 7.68, 0.33], [8.6, 2.92, 1.6], [0.2, 1.9, 6.83], [7.54, 8.34, 6.53], [0.72, 4.33, 8.06], [2.54, 1.9, 7.34], [0.84, 9.25, 7.26], [8.04, 2.26, 4.06], [10.98, 3.74, 3.07], [6.23, 3.11, 1.61], [5.62, 9.43, 8.42], [1.49, 7.0, 9.21], [9.94, 7.81, 7.91], [6.94, 3.75, 6.04], [4.0, 7.48, 8.26], [8.1, 1.83, 7.51], [7.75, 0.86, 10.22], [10.51, 9.73, 10.05], [7.38, 0.53, 1.84], [2.35, 1.53, 1.67], [2.21, 10.13, 0.66], [0.77, 5.12, 10.41], [10.06, 9.2, 5.41], [8.74, 7.11, 2.96], [8.56, 6.01, 6.05], [4.46, 4.13, 7.23], [5.67, 2.86, 9.75], [7.94, 9.5, 0.09], [2.35, 4.96, 3.49], [10.54, 3.22, 9.82], [0.87, 10.66, 2.81]], "Si": [[10.58, 10.97, 1.91], [6.5, 4.25, 9.78], [2.56, 1.59, 8.98], [9.29, 6.86, 9.04], [1.98, 9.76, 6.21], [8.3, 1.65, 2.61], [9.51, 9.01, 0.01], [5.55, 4.65, 6.21], [6.61, 9.2, 5.56], [10.24, 9.13, 7.03], [7.18, 7.47, 2.94], [4.5, 8.76, 7.46], [2.31, 10.99, 2.0], [0.12, 3.57, 6.79], [7.16, 10.94, 0.34], [7.5, 6.78, 6.93], [0.87, 4.63, 4.03], [8.03, 3.41, 7.22]]}}, "density": {"method": "The volume that VASP's r²SCAN+rVV10 gave after the learned potential's quench.", "known_error": "It was 4% from the measured density (root mean square) in 45 oxide glasses and dense films.", "g_per_cm3": 3.85}, "thermal_conductivity": {"method": "Calculated by the harmonic theory of Allen and Feldman, in r²SCAN+rVV10 without spin, by our plane-wave PAW DFT code. That relaxed the cell's atoms again at its volume, to 0.003 eV/Å, and found its force constants by perturbation theory, at 500 eV and Γ. They were interpolated to 4×4×4 wavevectors, with the long-ranged forces of the Born charges. A mode's diffusivity sums its couplings to the others by the heat flux, and we gave that sum's delta function a Gaussian's standard deviation of 1.4 meV, which is four spacings of the lower half of the modes. The modes have Bose–Einstein statistics, and the structure is frozen at every temperature. Anharmonicity, the long free paths of sound waves, any electrons' heat and a film's interfaces are left out.", "known_error": "It usually reads low, and it failed its check on films. For about 55 bulk oxide glasses at room temperature, it gave a median 0.8 of the measured value, and 0.65 to 1.1 for eight in ten. About a quarter of those were measured as diffusivities, which we multiplied by our own heat capacities. For 19 oxide and nitride films the median was 0.8 too, but that range was 0.5 to 1.6, and it predicted the changes between one laboratory's films no better than assuming none. In–Zn and In–Ga–Zn oxides read 0.45 to 0.75, and no oxide of Hf or Zr could be checked. Other temperatures are nearly unchecked, and the cold values can be much lower still, as Si₃N₄'s was at 100 K.", "at_300_k_w_per_m_k": 0.561, "along_x_y_and_z_at_300_k_w_per_m_k": [0.596, 0.577, 0.508], "by_temperature_w_per_m_k": {"100 K": 0.314, "150 K": 0.412, "200 K": 0.477, "250 K": 0.525, "300 K": 0.561, "400 K": 0.612, "500 K": 0.645, "600 K": 0.667}}, "dielectric_response": {"method": "Perturbation theory in r²SCAN+rVV10 by our DFT code, on a shifted 2×2×2 mesh, with the ions' part from the harmonic modes at Γ. One soft mode can dominate that part in a cell.", "known_error": "These weren't themselves checked against measurements. In 356 oxide cells both constants were a median 2% above those of a method in VASP, whose static constant erred by about 25% against measured oxides. That one was 1.6 to 1.8 times too high for five of nine films with much La or Zr, and only 0.4 to 0.6 of the four highest measured constants, those of Nb₂O₅, SrTa₂O₆, LaLuO₃ and a bismuth borate.", "electronic_dielectric_constant": 2.91, "static_dielectric_constant": 10.6, "mean_born_charges_e": {"B": 2.28, "La": 3.97, "O": -1.87, "Si": 3.25}}, "run_times": ["r²SCAN+rVV10 relaxation, perturbation theory with a field and Allen–Feldman sums in our DFT code (99 atoms): 455 s on 16 vCPUs (AMD EPYC)."]}